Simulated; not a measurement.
{"formula": "CaLaFeSbO6", "space_group": "P1", "property": "refractive index and optical absorption", "method": {"name": "r²SCAN+U by independent particles, moved to HSE06's gap, without excitons, local fields, phonons or spin–orbit coupling", "program": "dft", "known_error": "We have no test on magnets, and in our tests on 54 other crystals with direct gaps over 1.2 eV, it missed the refractive index measured below the gap by 3% on average."}, "notes": ["Those differ slightly, which adds to the error of any difference between the runs, and can by itself fail a check.", "In a magnet one shift for all transitions is crude, and those within an ion's own shell, which colour many such crystals, are missing. If p, d or f levels of Sb form a band edge, spin–orbit coupling mixes them, which can brighten a weak or forbidden transition, though not one that parity forbids, and can shrink the spread between polarisations. r²SCAN+U misplaces the f levels of La, so the transitions from or to them are unreliable.", "The onsets share the error of HSE06's gap. In our tests on 44 magnetic insulators of 3d metals, HSE06 missed the measured gap, mostly an edge of absorption, by 0.7 eV on average, and was usually too wide.", "The remaining notes are on the crystal's structure and ground state.", "In our tests on oxides, the gap in r²SCAN with a U missed measured ones by 0.5 eV on average, and was about as often too wide as too narrow.", "r²SCAN+U can choose the wrong magnetic order, or give one to a crystal that really has none."], "structure": {"cell": {"a": 5.555, "b": 5.691, "c": 8.011, "alpha": 90.35, "beta": 90.38, "gamma": 91.66}, "sites": [["Ca", "1a", 0, 0, 0], ["Ca", "1a", 0.4909, 0.3951, 0.4963], ["La", "1a", 0.0164, 0.903, 0.4952], ["La", "1a", 0.5282, 0.4922, 0.9955], ["Fe", "1a", 0.0116, 0.4474, 0.2477], ["Fe", "1a", 0.5119, 0.9473, 0.7467], ["Sb", "1a", 0.0128, 0.4461, 0.7458], ["Sb", "1a", 0.5088, 0.9494, 0.245], ["O", "1a", 0.1054, 0.411, 0.9843], ["O", "1a", 0.208, 0.1707, 0.6902], ["O", "1a", 0.2272, 0.1438, 0.2922], ["O", "1a", 0.305, 0.6474, 0.6974], ["O", "1a", 0.3141, 0.6569, 0.2977], ["O", "1a", 0.4106, 0.9192, 0.0079], ["O", "1a", 0.5991, 0.9827, 0.4839], ["O", "1a", 0.7108, 0.2373, 0.1976], ["O", "1a", 0.7257, 0.2396, 0.7941], ["O", "1a", 0.7947, 0.7578, 0.1978], ["O", "1a", 0.8252, 0.7278, 0.8039], ["O", "1a", 0.908, 0.4774, 0.5096]], "relaxed_in": "r²SCAN+U (U = 2.5 eV on Fe)", "starting_structure": "a calculated one from the Materials Project"}, "values": {"refractive_index_at_long_wavelengths": 2.02, "electronic_permittivity": 4.09, "refractive_index_at_589_nm": 2.07, "refractive_index_at_589_nm_by_polarisation": {"at 14° from c": 2.06, "at 17° from b": 2.07, "nearly perpendicular to the bc plane": 2.08}, "birefringence_at_long_wavelengths": 0.018, "birefringence_at_589_nm": 0.018, "abbe_number": null, "onset_of_direct_absorption_at_1_per_μm_eV": 3.59, "onset_above_band_gap_eV": 0.87, "onset_of_direct_absorption_at_10_per_μm_eV": 4.85, "direct_absorption_at_589_nm_per_μm": 0, "efficiency_of_an_ideal_solar_cell_0.5_μm_thick_by_direct_absorption_percent": 0.9}, "ground_state": {"method": "r²SCAN+U", "program": "dft", "energy_above_hull_meV_per_atom": 21, "magnetic_order": "antiferromagnetic"}, "notes_on_the_results": {"notes": ["Every transition is moved up by 0.50 eV, which makes the least direct gap 2.71 eV, as in HSE06. That is also its band gap.", "The transition across r²SCAN+U's least direct gap is forbidden or nearly so: its Kane energy 2|p|²/m is under 0.01 eV. The first transition at that point whose mean Kane energy is 1 eV or more lies 2.33 eV higher.", "Direct absorption that is under 1 per μm, but can still matter in a thick piece, begins at the least direct gap of 2.71 eV.", "Some polarisation reaches 1 per μm at 3.54 eV, and at 4.39 eV all of them do, a spread of 0.85 eV. The first polarisation lies at 5° from c and the last at 32° from b, 85° apart. In between, the strongest absorption falls back to 0.69 per μm, at 4.30 eV.", "Up to 10 eV, the mean ε₂, smoothed, has a peak of 3.7 at 6.8 eV.", "The mean index rises by 0.0357 from 656 to 486 nm, for an Abbe number of 29.9, which doesn't count, since the crystal absorbs at or near those wavelengths.", "Sunlight (AM1.5G) offers 3.9 mA/cm² above the band gap of 2.71 eV, of which a film 500 nm thick on a mirror, with no reflection at its front, absorbs 0.4. With only the radiative loss of a perfect absorber with that gap, a film's efficiency would be 0.9%."]}, "run_times": {"this_property": ["HSE06 single point with band energies (40 atoms, 16 k-points, bands at 1 k-point, spin-polarised): 2.9 min on 32 vCPUs (AMD EPYC).", "PBEsol+U single point, 2 runs (40 atoms, 8 k-points, spin-polarised): 16 to 50 s each on 4 vCPUs.", "PBEsol+U search for the lowest filling of the orbitals (40 atoms, 8 k-points, spin-polarised, light settings): 4.3 min on 4 vCPUs (Intel Xeon Platinum 8175M).", "HSE06 single point with band energies (40 atoms, 16 k-points, bands at 1 k-point, spin-polarised): 13 min on 32 vCPUs (AMD EPYC).", "r²SCAN+U single point with independent-particle optics, 2 runs (40 atoms, 90 k-points, spin-polarised): 7.9 min (1 k-point for the optics, 143 empty bands) and 77 min (200 empty bands) on 16 vCPUs (AMD EPYC).", "Together these used 31 vCPU-hours."]}}